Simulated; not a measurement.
{"formula": "MgSb2Te4", "space_group": "R-3m", "property": "Bader charges", "method": {"name": "r²SCAN+rVV10, with Bader's analysis of the density", "program": "our DFT code", "known_error": "In our tests on over 100 crystals, our DFT code's and VASP's mean charges of an element differed by 0.01 e in the median, and by about 0.3 e at most, in perchlorates, where our DFT code's match a calculation with all the electrons."}, "notes": ["Sites are numbered by element in the order of the structure's list, and are given only where an element's atoms differ by 0.05 e or more.", "A Bader charge is not an oxidation state: in a salt it's usually smaller, and in an alloy it also counts how the atoms share the space.", "Our own script averages the atoms' charges, and gives any maximum of the density on a bond between two like atoms of a non-metal or metalloid to those atoms.", "The values leave out spin–orbit coupling.", "The remaining notes are on the crystal's structure and ground state.", "The ground state's two gaps alone don't show whether spin–orbit coupling has inverted the bands.", "Without spin–orbit coupling, a narrow gap in r²SCAN+rVV10 of a compound of Sb, Te, Hg or Tl can be too wide as well as too narrow.", "With spin–orbit coupling a gap in r²SCAN+rVV10 is usually too narrow, unless the bands are inverted, so it needn't be nearer the real one than the gap without."], "values": {"mean_charges_e": {"Mg": 1.62, "Sb": 0.65, "Te": -0.73}, "charges_of_unlike_sites_e": {"Te1": -0.36, "Te2": -1.09}, "mean_basin_volumes_Å3": {"Mg": 6.9, "Sb": 25.5, "Te": 40.1}}, "structure": {"cell": {"a": 4.28, "c": 41.26}, "sites": [["Mg", "3a", 0, 0, 0], ["Sb", "6c", 0, 0, 0.4224], ["Te", "6c", 0, 0, 0.1295], ["Te", "6c", 0, 0, 0.2936]], "relaxed_in": "r²SCAN+rVV10", "starting_structure": "a calculated one from the Alexandria database"}, "ground_state": {"method": "r²SCAN+rVV10", "program": "our DFT code", "energy_above_hull_meV_per_atom": 14, "magnetic_order": "none"}, "run_times": {"this_property": ["Our DFT code, r²SCAN+rVV10 single point with Bader charges (7 atoms, 196 k-points): 16 s on 4 vCPUs (AMD EPYC)."]}}